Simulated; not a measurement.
{"formula": "Ag2InGaTe2Se2", "space_group": "C2", "property": "surface energy and band edges", "of": {"face": "(1 1 0)", "terminations": ["Ag, with Te at 0.49 Å beneath it as cut", "Se, with Ga at 0.63 Å beneath it as cut"]}, "method": {"name": "r²SCAN+rVV10 on a slab, with HSE06 for the band edges that are marked so", "program": "dft", "known_error": "In our tests on ten faces, ionisation energies were on average 0.4 eV off in HSE06 and 0.8 in r²SCAN, and up to 1.1 and 1.7 too low (MgO), and seven faces' affinities 0.3 and 0.4 eV off on average, and up to 0.9 and 1.2; the surface energy is untested."}, "notes": ["The cut breaks 4.8 Ag–Se (2.64 to 2.69 Å), 2.4 Ag–Te (2.77 Å) and 2.4 Ga–Te (2.61 Å) bonds per nm², for the two new faces together.", "The slab's two sides differ, so its energy and stress are their means, and any pair of numbers is in the order of the terminations.", "The slab is bare and stoichiometric. A learned potential (PET-OMat) chose its cut and starting positions, from which r²SCAN+rVV10 relaxed it, with its middle held. A reconstruction may have been missed.", "The remaining notes are on the crystal's structure and ground state.", "r²SCAN+rVV10 puts Cu's and Ag's filled d levels too high, so such a compound's gap is typically 0.6 to 1.1 eV too narrow, and can close.", "With spin–orbit coupling a gap in r²SCAN+rVV10 is usually too narrow, so it needn't be nearer the real one than the gap without."], "caution": "Some of these results are doubtful; see the notes after them.", "structure": {"cell": {"a": 8.83, "b": 11.851, "c": 6.151, "beta": 134.28}, "sites": [["Ag", "2a", 0, 0, 0], ["Ag", "2b", 0, 0.7795, 0.5], ["In", "2a", 0, 0.5123, 0], ["Ga", "2b", 0, 0.2735, 0.5], ["Te", "4c", 0.2356, 0.1477, 0.4864], ["Se", "4c", 0.225, 0.3864, 0.9617]], "relaxed_in": "r²SCAN+rVV10", "starting_structure": "a calculated one from the Materials Project", "slab": {"atoms": 32, "thickness_A": 22.3, "surface_cell": {"a": 6.15, "b": 7.38, "gamma": 114.6}}}, "values": {"mean_surface_energy_J_per_m2": 0.39, "ionisation_energy_eV": [5.3, 5.53], "electron_affinity_eV": [4.65, 4.89], "ionisation_energy_hse06_eV": [5.58, 5.84], "electron_affinity_hse06_eV": [4.43, 4.69], "mean_tensile_surface_stress_averaged_over_directions_N_per_m": 0.3, "outer_atoms_move_out_from_slab_middle_A": [{"Ag": -0.99}, {"Se": -0.26}]}, "ground_state": {"method": "r²SCAN+rVV10", "program": "dft", "energy_above_hull_meV_per_atom": 24, "magnetic_order": "none"}, "notes_on_the_results": {"notes": ["Relaxing moves Ag atoms by up to 1.4 Å, so the values are of a face that has rearranged, and may no longer end as it was cut.", "The values leave out spin–orbit coupling, which takes the crystal's gap from 0.65 to 0.51 eV, and can move both band edges.", "Another cut of this face gives 0.41 J/m², as the mean of its two sides."]}, "run_times": {"this_property": ["The learned potential PET-OMat, first guess at the structure, which DFT may not use (8 atoms): 6 s on 4 vCPUs (Intel Xeon).", "The learned potential PET-OMat, screening and relaxations of candidate slabs, 3 runs (at most 128 atoms): from 30 s (1 face) to 5.4 min (14 faces) on 16 vCPUs (AMD EPYC), summing to 7.0 min.", "r²SCAN+rVV10 single point, 12 runs: from 20 s (8 atoms, 128 k-points) to 5.8 min (32 atoms, 20 k-points, cell with vacuum) on 4 vCPUs, summing to 24 min.", "r²SCAN+rVV10 single point, 2 runs (32 atoms, 20 k-points, cell with vacuum): 43 to 49 s each on 16 vCPUs (AMD EPYC).", "r²SCAN+rVV10 relaxation in a fixed cell, 2 runs (24 atoms, cell with vacuum, 7 steps): 86 s (9 k-points) and 1.8 min (12 k-points) on 4 vCPUs.", "r²SCAN+rVV10 relaxation in a fixed cell, 2 runs (12 k-points, cell with vacuum): 5 s (24 atoms, 6 steps) and 6 s (32 atoms, 7 steps) on one H100 GPU.", "r²SCAN+rVV10 relaxation in a fixed cell, 2 runs (24 atoms, 12 k-points, cell with vacuum, 6 steps): 54 to 64 s each on 16 vCPUs.", "r²SCAN+rVV10 single point with band energies (32 atoms, 20 k-points, bands at 20 k-points, cell with vacuum): 55 s on 16 vCPUs (AMD EPYC).", "r²SCAN+rVV10 single point with band energies (8 atoms, 75 k-points, bands at 1 k-point): 7 s on 4 vCPUs (AMD EPYC 9R45).", "HSE06 single point with band energies (8 atoms, 75 k-points, bands at 3 k-points): 24 s on 16 vCPUs (AMD EPYC).", "r²SCAN+rVV10 single point, 9 runs (cell with vacuum): from 14 s (24 atoms, 9 k-points) to 89 s (40 atoms, 16 k-points) on 16 vCPUs, summing to 5.2 min.", "HSE06 single point, 5 runs (24 atoms, 9 k-points, cell with vacuum): 48 s to 3.5 min each on 16 vCPUs, summing to 8.8 min.", "r²SCAN+rVV10 relaxation in a fixed cell, 4 runs (cell with vacuum): from 36 s (32 atoms, 12 k-points, 5 steps) to 93 s (32 atoms, 12 k-points, 6 steps) on 16 vCPUs, summing to 4.5 min.", "r²SCAN+rVV10 single point with band energies, 4 runs (bands at 20 k-points, cell with vacuum): from 75 s (32 atoms, 20 k-points) to 2.4 min (40 atoms, 16 k-points) on 16 vCPUs, summing to 7.5 min.", "Together these used 12 vCPU-hours and 11 s of an H100.", "These runs were for 5 cuts of its faces together."]}}